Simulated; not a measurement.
{"material": "amorphous Sb₅₃Te₄₇", "nominal_atomic_percent": {"Sb": 53.0, "Te": 47.0}, "how_its_cells_were_made": "A learned potential (a NEP) cooled 6 melts of about 100 atoms (starting temperature 1200 K) at 2.1 to 6.3 K/ps, under 0.3 GPa, and another, PET-MAD, annealed them. VASP, in r²SCAN+rVV10 without spin, then relaxed each glass's atoms and volume at 0 K. The melts were cooled under a load, which was chosen to bring six trial glasses near their measured densities. So fast a quench leaves more disorder than a real glass has, and the composition may really crystallise or unmix.", "remarks": ["Some of these results are doubtful; see the notes after them."], "cell": "Number 2 of 5. One cell's values scatter about the glass's.", "atoms_in_the_cell": {"Sb": 54, "Te": 48}, "structure": {"method": "A learned potential's quench, last relaxed in r²SCAN+rVV10 by our DFT code.", "cubic_cell_side_angstrom": 15.221, "positions_angstrom": {"Sb": [[10.24, 0.05, 12.42], [5.34, 5.71, 3.85], [11.55, 6.53, 2.81], [0.17, 13.12, 6.71], [14.73, 9.41, 11.27], [14.7, 2.92, 8.3], [9.68, 10.18, 11.35], [12.02, 3.76, 12.04], [1.94, 13.31, 12.07], [4.79, 5.44, 9.07], [0.34, 12.89, 1.98], [1.47, 5.67, 7.11], [11.5, 10.99, 13.55], [8.18, 0.03, 4.95], [3.39, 4.35, 1.09], [0.98, 9.14, 5.89], [8.19, 11.96, 7.04], [5.33, 2.19, 0.84], [4.15, 1.49, 6.09], [2.63, 1.53, 9.99], [2.83, 13.75, 0.67], [10.99, 13.58, 3.24], [11.19, 5.08, 7.75], [10.47, 13.37, 8.18], [12.61, 7.0, 6.17], [12.19, 13.98, 5.88], [13.14, 0.42, 15.22], [2.88, 10.7, 3.92], [3.31, 7.74, 3.14], [0.04, 12.03, 10.25], [7.25, 9.13, 5.08], [10.89, 3.27, 0.19], [11.75, 2.75, 4.41], [3.69, 0.56, 2.6], [13.19, 0.58, 9.14], [9.65, 5.48, 12.18], [3.13, 4.64, 13.45], [14.11, 9.75, 14.08], [10.97, 7.66, 10.78], [12.63, 11.14, 2.78], [6.18, 0.42, 11.81], [6.2, 11.78, 11.57], [6.07, 4.87, 11.55], [4.24, 8.24, 0.33], [10.85, 1.87, 10.23], [7.56, 15.11, 0.62], [7.91, 11.21, 0.58], [2.34, 8.7, 11.26], [0.62, 1.25, 14.55], [10.39, 9.26, 3.31], [7.26, 3.58, 2.57], [6.37, 13.92, 3.1], [9.28, 7.16, 8.51], [14.99, 5.72, 0.31]], "Te": [[9.72, 13.27, 15.08], [1.91, 7.5, 13.88], [3.72, 1.76, 12.85], [6.73, 8.1, 2.48], [14.39, 13.22, 14.47], [6.85, 14.44, 7.34], [0.24, 3.88, 13.35], [0.7, 6.86, 3.78], [0.74, 10.11, 1.81], [9.68, 5.72, 0.77], [3.8, 14.08, 10.04], [5.24, 2.25, 8.56], [7.41, 9.7, 13.14], [1.43, 0.77, 7.25], [14.62, 7.83, 7.98], [13.36, 3.81, 1.72], [1.32, 2.16, 2.0], [11.94, 11.17, 9.2], [3.33, 7.83, 6.86], [1.99, 13.47, 4.6], [3.15, 3.98, 5.13], [6.97, 2.57, 5.23], [7.19, 10.23, 9.06], [9.95, 9.25, 0.47], [8.49, 13.67, 10.84], [8.3, 11.78, 3.48], [1.89, 11.21, 7.99], [8.25, 1.96, 13.3], [12.87, 7.21, 14.35], [5.69, 5.89, 15.05], [13.36, 0.13, 2.81], [13.29, 5.18, 9.91], [9.97, 5.08, 4.75], [3.42, 10.87, 12.77], [15.17, 0.67, 11.3], [8.35, 4.33, 9.93], [14.11, 3.84, 5.67], [5.07, 10.67, 5.98], [12.6, 12.84, 11.53], [13.52, 11.04, 5.47], [2.13, 5.12, 9.91], [10.86, 1.27, 6.64], [5.61, 7.57, 10.89], [6.7, 6.5, 6.2], [4.38, 11.59, 1.6], [5.73, 13.71, 13.88], [10.76, 9.1, 6.86], [9.54, 1.62, 2.2]]}}, "density": {"method": "The volume that VASP's r²SCAN+rVV10 gave after the learned potential's quench.", "known_error": "It was about 4% under the measured density in 32 chalcogenide glasses and films.", "g_per_cm3": 5.98}, "thermal_conductivity": {"method": "Calculated by the harmonic theory of Allen and Feldman, in r²SCAN+rVV10 without spin, by our plane-wave PAW DFT code. That relaxed the cell's atoms again at its volume, to 0.003 eV/Å, and found its force constants by perturbation theory, at 300 eV and Γ. They were interpolated to 4×4×4 wavevectors. The long-ranged forces of the Born charges are left out in this cell, where the filled and empty levels at that k-point, which may be a defect's, lie within 0.5 eV, and the levels there are smeared by 0.05 eV. A mode's diffusivity sums its couplings to the others by the heat flux, and we gave that sum's delta function a Gaussian's standard deviation of 0.26 meV, which is four spacings of the lower half of the modes. The modes have Bose–Einstein statistics, and the structure is frozen at every temperature. Anharmonicity, the long free paths of sound waves, any electrons' heat and a film's interfaces are left out.", "known_error": "It usually reads low, and it failed its check on changes. For about 35 chalcogenide glasses and films at room temperature, it gave a median of about 0.75 of the measured value, and 0.6 to 1.15 for eight in ten. Most bulk selenides read about 0.7, as did Ge₂Sb₂Te₅, the best-measured film, while one laboratory's films and two Te-rich glasses mostly read high. It followed the changes among bulk Ge–Ga–Se glasses, but among like tellurides it did worse than assuming none. Other temperatures are unchecked, and many such glasses soften or crystallise below 600 K.", "at_300_k_w_per_m_k": 0.174, "along_x_y_and_z_at_300_k_w_per_m_k": [0.173, 0.187, 0.161], "by_temperature_w_per_m_k": {"100 K": 0.163, "150 K": 0.169, "200 K": 0.172, "250 K": 0.173, "300 K": 0.174, "400 K": 0.175, "500 K": 0.175, "600 K": 0.175}}, "notes_on_the_results": {"remarks": ["5 of the 6 melts showed Bragg peaks at first, and ended amorphous only when cooled again, faster.", "1 of the 6 melts ended with crystallites or stacked layers, and is left out."]}, "run_times": ["r²SCAN+rVV10 relaxation, perturbation theory and Allen–Feldman sums in our DFT code (102 atoms): 3,393 s on 16 vCPUs (AMD EPYC)."]}